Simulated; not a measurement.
{"formula": "MnPaO5", "space_group": "C2/c", "property": "magnetic ground state among collinear orders", "method": {"name": "r²SCAN", "program": "dft", "known_error": "On oxides and halides that come out as metals without a U in our tests, it told rightly whether a magnet has a net moment or is an antiferromagnet in 25 of 44, and gave moments to 32 of 38 that have no magnetic order. Its competing phases and elements may have used any of our builds. Put on one zero, their energies agreed within 0.13 meV per atom in nine of ten, but about one magnetic run in fifty ended in another state."}, "notes": ["The moments are spins alone, and a site's is that within a sphere whose radius is about 0.4 of its atom's shortest bond.", "A label such as O1 counts that element's sites, in the structure's order.", "The values with spin–orbit coupling rest on a further run, with no atom moved and the spins started along c. All the others leave it out.", "The polarisation is averaged over about 0.1 eV.", "Few compounds of Pa have been made, so a missing competing phase is likelier than usual.", "In our tests r²SCAN made most magnetic metals' net moments too large, a few by over half. A weak moment can be several times too large, and even a large one may not be real.", "Without a U, r²SCAN can turn an insulating oxide or halide with moments into a metal."], "caution": "Some of these results are doubtful; see the notes after them.", "structure": {"cell": {"a": 8.557, "b": 6.289, "c": 7.311, "beta": 115.12}, "sites": [["Mn", "4a", 0, 0, 0], ["Pa", "4e", 0, 0.4534, 0.25], ["O", "4e", 0, 0.0695, 0.25], ["O", "8f", 0.0161, 0.2914, 0.9711], ["O", "8f", 0.2382, 0.0298, 0.6226]], "relaxed_in": "r²SCAN", "starting_structure": "a calculated one from the Alexandria database"}, "values": {"magnetic_order": "ferromagnetic", "kind_of_order_is_decided_in_this_method": false, "net_moment_μB_per_formula_unit": 2.0, "magnetisation_T": 0.26, "site_moments_μB": {"Mn": 2.28, "O1": -0.24, "O2": -0.08, "O3": -0.12}, "spin_polarisation_at_fermi_level_percent": 99, "whole_band_gap_of_the_insulating_spin_eV": 2.17, "with_spin_orbit": {"sizes_of_spin_moments_μB": {"Mn": 2.28, "O": {"from": 0.07, "to": 0.22}}, "net_spin_moment_μB_per_formula_unit": 2.07}, "without_it_on_the_same_k_points": {"sizes_of_spin_moments_μB": {"Mn": 2.28, "O": {"from": 0.08, "to": 0.23}}, "net_spin_moment_μB_per_formula_unit": 2.0}, "list_of_orders": [{"order": "parallel spins", "energy_meV_per_magnetic_atom": 0}, {"order": "spins opposed in none of the Mn–Mn pairs at 3.64 Å, all at 5.32 Å and all at 7.40 Å", "energy_meV_per_magnetic_atom": 12.9}, {"order": "spins opposed in none of the Mn–Mn pairs at 3.64 Å, 3/4 at 5.32 Å and 3/4 at 7.40 Å", "energy_meV_per_magnetic_atom": 13.2}, {"order": "spins opposed in none of the Mn–Mn pairs at 3.64 Å, half at 5.32 Å and half at 7.40 Å", "energy_meV_per_magnetic_atom": 14.9}, {"order": "spins opposed in all of the Mn–Mn pairs at 3.64 Å, half at 5.32 Å and none at 7.40 Å", "energy_meV_per_magnetic_atom": 27}]}, "ground_state": {"method": "r²SCAN", "program": "dft", "energy_above_hull_meV_per_atom": 202}, "notes_on_the_results": {"notes": ["By their coarse meshes of k-points, the list's energies can be several meV off.", "The magnetic order is undecided, since the lowest states are too close to rank with confidence. One of them has a net moment of 0.5 μB per formula unit, and the values are for another. The pairs that O bridges at over 140° are Mn–O–Mn at 3.66 Å (153°).", "This is the lowest state found from 15 collinear starts. The list's distances and energies, per Mn, are from rougher runs with fewer k-points, on the structure relaxed from parallel spins. With the two compared states relaxed and with the full k-points, the best other state (spins opposed in half of the pairs at 3.64 Å, 3/4 at 5.32 Å and half at 7.40 Å) lies 0.5 meV per Mn higher. The best other state turns over less often than the simplest orders do, as with two layers up and two down, or unevenly, as with one spin in four. Against parallel spins, the lowest of the simplest lies at +9.3 meV per Mn with the full k-points. The list leaves out further states, from +32 up.", "The best other state, which lay at +37 meV per Mn in the rougher runs, has relaxed into a structure that differs from the ground state's by shifts of up to 0.18 Å. A start with parallel spins that is relaxed from there reaches no clearly lower form.", "It is a half-metal, with its gap in the minority spin."]}}